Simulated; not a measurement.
{"step": "CHNH* → CH* + NH*", "face": "CoSi(100)", "about": "Part of a network of reactions for the thermal atomic layer deposition of CoSi on itself. The slab was cut from the crystal at rev-vdW-DF2's lattice (a = 4.419 Å), and is 7.5 Å thick, with its lowest 50% of atoms held and Co and Si outermost. In rev-vdW-DF2 it had the lowest surface energy, by only 1 to 3%, of 29 endings of 6 low-index faces that aren't polar, each in its smallest cell, at chemical potentials midway between those of the film's equilibria with its two neighbouring solids. In rev-vdW-DF2's tests of this slab with Cl, CO and an adatom, a finer k-mesh than the energies' moved an energy of adsorption by up to 0.008 eV (0.5%), a wider cell (where the site was the same) by 0.005 eV (0.3%), and more held layers by 0.01 eV (0.7%), where the percentages are of those energies' mean size. The clean slab has no moment in rev-vdW-DF2, but r²SCAN+rVV10 has a magnetic state that is 20 meV an atom lower, which isn't used.", "method": "Plane-wave PAW DFT in our DFT code. rev-vdW-DF2 made the structures and vibrations, from starts that learned potentials proposed, and r²SCAN+rVV10, optB88-vdW and RPBE are single points on those structures. optB88-vdW is close kin to rev-vdW-DF2, so their agreement shows little, and RPBE has no dispersion, so it binds large fragments too weakly. A star marks what is adsorbed. Each fragment is alone in its cell on a clean face, where a film that grows is crowded and rough. Energies are electronic, with no zero-point energy unless they say so. The slab is Co48Si48, with its lowest 48 atoms held, in a cell of 1.17 nm² by 22.5 Å, with a dipole correction. Its k-mesh is 2×2 shifted for structures and 3×3 for energies, which are extrapolated from a Gaussian smearing of 0.2 eV. Each energy had a search for lower electronic states. rev-vdW-DF2's also tested for a magnet, and the other methods have spin only where it found one. Wavenumbers are with the slab held still, so by the reduced mass the stretch of a bond to one of its atoms is too low, by up to about half where that atom is much the lighter. Reactants and products are each at their lowest found, and apart, from runs that aren't among those timed here. Atoms count as bonded within 1.22 times the sum of their covalent radii plus 0.1 Å, and hollows of different stacking aren't told apart.", "search": "The learned potential PET-MAD began 18 scans and 40 guesses with the bonds half made, and refined the lowest, which it also tried at 24 other places. Another learned potential climbed from 32 copies of the lowest tops. DFT tried 3 of the lowest paths, and a lower one may exist. Moves between sites and conformers are taken to be faster than the step. One calculator jumped between all these structures, which is the likely cause of any warning on its trajectory's energy.", "known_errors": ["Against 15 barriers of small molecules on Ru, Rh, Ir and NiAl, derived from measurements (three are those of functionals that match molecular beams, one of them RPBE), the mean absolute error was 0.41 eV (46% of the mean size) in rev-vdW-DF2, 0.50 (55%) in r²SCAN+rVV10, 0.35 (39%) in optB88-vdW and 0.16 (18%) in RPBE. On average rev-vdW-DF2 put the 7 from the gas 0.56 eV (77%) too low, the 5 splittings on the surface 0.29 eV (31%) too low and the 3 recombinations 0.28 eV (22%) too high. In rev-vdW-DF2, 29 differences between them of over 0.2 eV (0.87 on average) were 58% off, and 86% had the right sign. So rev-vdW-DF2 missed our pass mark (0.2 eV and 25%, with differences under 50% off and 85% right in sign). RPBE met it. Trends between faces are barely tested. No measured case had a halogen, a precursor or a large ligand, or was on Mo or a silicide.", "A random 162 steps were searched again on PET-MAD alone, about three times as hard and from another seed. In rev-vdW-DF2 its top was over 0.1 eV lower (about 14% of a typical barrier) in 24, and that much higher in 11. Only 10 of the lower ones were converged saddles that lead to the products, and those were at most 0.5 eV lower.", "As a test of the program alone, VASP made r²SCAN+rVV10 single points on the same structures for 1099 steps of smaller fragments without spin. Its barriers differed from our DFT code's by a mean 0.004 eV (0.6% of their mean size), and by at most 0.03."], "outcome": "The top is a saddle that was converged on DFT's forces, with a negative curvature along its mode. DFT relaxations from its two sides gave the structures before and after it. Those could stop at 0.05 eV/Å, so either may be a shelf and no true minimum.", "top_above_the_reactants_eV": {"rev-vdW-DF2": 1.29, "r²SCAN+rVV10": 1.27, "optB88-vdW": 1.35, "RPBE": 1.41, "range": "0.14 eV, 11% of their mean size (0.08 eV without RPBE)"}, "reaction_energy_eV": {"rev-vdW-DF2": -0.03, "r²SCAN+rVV10": -0.16, "optB88-vdW": -0.06, "RPBE": 0.26, "range": "0.42 eV, 329% of their mean size (0.13 eV without RPBE)", "signs": "differ, but only by RPBE's"}, "rates": {"about": "By transition-state theory, at kT/h over the highest in free energy of the top and the two sides, with no tunnelling, diffusion or count of equivalent paths. Where two fragments meet, a constant is per site, and is to be multiplied by both coverages. The adsorbate's atoms vibrate harmonically on a rigid slab, with imaginary modes and those under 50 cm⁻¹ raised to that, which understates the entropy of what is loosely bound.", "°C": [200, 300, 400], "forward": {"rev-vdW-DF2_zero_point_change_to_the_top_eV": -0.1, "rev-vdW-DF2_prefactor_over_the_top_at_300_°C_per_s": "5.0e+12", "log10_rate_constant_per_s": {"rev-vdW-DF2": [0.0, 2.3, 3.9], "r²SCAN+rVV10": [0.2, 2.4, 4.0], "optB88-vdW": [-0.6, 1.7, 3.4], "RPBE": [-1.3, 1.2, 3.0], "range": [1.5, 1.2, 1.0], "range_without_RPBE": [0.8, 0.7, 0.6]}}, "backward": {"rev-vdW-DF2_zero_point_change_to_the_top_eV": -0.06, "rev-vdW-DF2_prefactor_over_the_top_at_300_°C_per_s": "1.2e+13", "log10_rate_constant_per_s": {"rev-vdW-DF2": [-0.4, 2.0, 3.7], "r²SCAN+rVV10": [-1.7, 1.0, 2.8], "optB88-vdW": [-1.4, 1.2, 3.0], "RPBE": [1.4, 3.5, 4.9], "range": [3.1, 2.5, 2.1], "range_without_RPBE": [1.3, 1.0, 0.9]}}}, "in_rev-vdW-DF2": {"apart": {"CHNH*": "C to 1 Co; N to 1 Si", "CH*": "C to 2 Co and 2 Si", "NH*": "N to 1 Co and 2 Si"}, "along_the_path": {"before": {"eV_against_the_top_on_the_structures_mesh": -0.65, "parting_C1–N3_Å": 1.47, "bonded": "C to 2 Co and 1 Si; N to 1 Co and 1 Si"}, "top": {"eV_against_the_top_on_the_structures_mesh": 0.0, "parting_C1–N3_Å": 2.11, "bonded": "C to 2 Co and 1 Si; N to 1 Co and 1 Si"}, "after": {"eV_against_the_top_on_the_structures_mesh": -0.33, "parting_C1–N3_Å": 2.81, "bonded": "C to 2 Co and 2 Si; N to 1 Co and 1 Si"}}, "at_the_top": {"bonds_to_the_slab_Å": {"C1–Co(s)": [1.85, 1.93], "C1–Si(s)": [2.09], "N3–Si(s)": [1.72], "N3–Co(s)": [1.93]}, "own_bonds_Å": {"C1–H2": 1.09, "N3–H4": 1.02}, "bader_charge_e": -1.56, "bader_charges_e": {"C1": -0.61, "H2": 0.09, "N3": -1.42, "H4": 0.38}, "work_function_eV": {"clean": 4.79, "with_it": 4.53}, "d_band_centre_of_the_bonded_atoms_when_clean_eV": -1.15, "moment_of_the_cell_μB": 0.41, "largest_move_of_a_slab_atom_Å": 0.24, "wavenumbers_cm-1": "321i 255 379 399 497 587 666 680 799 838 3044 3397", "structure_Å": "C1 0.00 0.00 0.91; H2 0.27 0.36 1.91; N3 -2.06 0.26 1.32; H4 -2.38 0.02 2.26; Co(s) -0.05 0.92 -0.78; Si(s) -1.70 -0.81 0.02; Co(s) 0.51 -1.50 -0.05; Co(s) -2.64 1.63 0.08"}}, "doubts": ["Some of these results are doubtful; see the notes after them."], "notes_on_the_results": {"doubts": ["The top has a moment, but r²SCAN+rVV10 would make the whole slab a magnet. So that method ran without spin, and its energy includes rev-vdW-DF2's change with spin, of -0.01 eV."]}, "run_times": ["a search for a fragment's poses with the learned potential PET-MAD (100 atoms): 266 s on 16 vCPUs (AMD EPYC).", "a search for a step's saddles with the learned potential PET-MAD (100 atoms): 1,179 s on 16 vCPUs (AMD EPYC).", "rev-vdW-DF2 search for a saddle and its ends in our DFT code, with the learned potential PET-MAD choosing the steps (100 atoms): 1,035 s on 16 vCPUs (AMD EPYC).", "rev-vdW-DF2 relaxation of a slab in our DFT code (96 atoms): 26 s on 16 vCPUs (AMD EPYC).", "rev-vdW-DF2 single point on a slab in our DFT code, with a search for lower electronic states, 4 runs (96 to 100 atoms): 20 to 872 s each on 16 vCPUs (AMD EPYC).", "r²SCAN+rVV10 single point on a slab in our DFT code, with a search for lower electronic states, 2 runs (96 to 100 atoms): 140 to 261 s each on 16 vCPUs (AMD EPYC).", "optB88-vdW single point on a slab in our DFT code, with a search for lower electronic states, 2 runs (96 to 100 atoms): 38 to 1,517 s each on 16 vCPUs (AMD EPYC).", "RPBE single point on a slab in our DFT code, with a search for lower electronic states, 2 runs (96 to 100 atoms): 33 to 1,262 s each on 16 vCPUs (AMD EPYC).", "searches for saddles and their ends with a learned potential, and not DFT (100 atoms): 7 s on one shared H100.", "rev-vdW-DF2 force constants of an adsorbate by finite differences in our DFT code (100 atoms): 613 s on 16 vCPUs (AMD EPYC)."]}